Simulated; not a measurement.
{"formula": "LaCu3Mn4O12", "space_group": "Im-3", "property": "optical response and colour of a metal", "method": {"name": "r²SCAN+U (U = 3 eV on Cu and 1.7 eV on Mn)", "program": "dft", "known_error": "In our tests on 21 metals, its reflectance near 633 nm missed the measured one by 4 percentage points in the median, but by 19 to 28 in copper, TiN and AuAl₂, and in an earlier test by 38 in VN."}, "notes": ["The spectrum is that of independent particles, without local fields or spin–orbit coupling. The free electrons' damping isn't calculated, but taken as 0.1 eV. The transitions between bands are smeared by 0.1 eV, and their lifetimes, which would smooth peaks and dips, are left out.", "A reflectance is a flat surface's at normal incidence, and the colour is that of its mirror reflection in daylight. They and ε are means over polarisations. The film is free-standing and has that mean ε, and the sunlight is AM1.5G. The sphere is far smaller than the wavelength, and a value for a range is a mean over photon energy. The dip is the lowest clear local minimum from 390 to 750 nm, and its place is only rough.", "These are the figures of the magnetic order that is given, and can change much with that order. The plasma energy and colour can be far off if the moments are false. r²SCAN+U misplaces the f levels of La, so the transitions from or to them are unreliable.", "The lowest plasmon is taken as the first energy at which ε₁ rises through zero with an ε₂ under 2, or under 5 if that zero is sharp.", "The remaining notes are on the crystal's structure and ground state.", "r²SCAN+U can choose the wrong magnetic order, or give one to a crystal that really has none."], "caution": "The crystal's structure or ground state is in some doubt; see the notes after the results.", "structure": {"cell": {"a": 7.321}, "sites": [["La", "2a", 0, 0, 0], ["Cu", "6b", 0, 0.5, 0.5], ["Mn", "8c", 0.25, 0.25, 0.25], ["O", "24g", 0, 0.1822, 0.302]], "relaxed_in": "r²SCAN+U (U = 3 eV on Cu and 1.7 eV on Mn)", "starting_structure": "a calculated one from the Alexandria database"}, "values": {"unscreened_plasma_energy_of_free_electrons_eV": 2.05, "lowest_plasmon_eV": null, "interband_onset_eV": null, "reflectance_percent": {"450 nm": 29, "550 nm": 22, "633 nm": 20, "650 nm": 20}, "permittivity_at_633_nm": {"ε1": 5.7, "ε2": 2.9}, "dip_in_reflectance": {"wavelength_nm": 630, "reflectance_percent": 20}, "interband_ε2": {"0.5 eV": 4.8, "0.75 eV": 2.0, "1 eV": 1.5, "1.25 eV": 1.5, "1.5 eV": 4.7, "2 eV": 2.7, "3 eV": 6.2, "5 eV": 6.1}, "colour_CIELAB": {"L*": 54, "a*": 0, "b*": -10, "C*": 10}, "sunlight_absorbed_by_an_opaque_piece_percent": 75, "daylight_through_a_10_nm_film_percent": 70, "absorption_of_a_small_sphere_in_water_um2_per_um3": {"400 to 700 nm": 7.5, "700 to 1350 nm": 4.6}, "mean_interband_ε2_from_800_to_2500_nm": 2.5}, "ground_state": {"method": "r²SCAN+U", "program": "dft", "energy_above_hull_meV_per_atom": 0, "magnetic_order": "ferrimagnetic"}, "notes_on_the_results": {"notes": ["The mean ε₁ first rises through zero at 0.80 eV, but with an ε₂ of 2.6 that is too damped to count as a plasmon. With such a loss a zero counts only if its width is under a fifth of its energy, and this one's width is 0.22 eV, which depends on the assumed damping. The mean ε has no plasmon up to 24 eV.", "Up to 8 eV, the mean ε₂ of the transitions between bands has local peaks of 4.7 at 1.6 eV and 7.6 at 4.3 eV. It is already over 1 at 0.3 eV, the lowest energy that is looked at, so no onset is given.", "Between 0.5 and 5 eV, a small sphere of it in water absorbs with its most prominent peak at 0.71 eV, where its cross-section for each volume is 20 μm² per μm³ and ε is −2.5 + 3.4i. By 5 eV that cross-section has risen further, to 62. The sphere's plasmon needs ε₁ near −3.5 and a small ε₂.", "The remaining notes are on the crystal's structure and ground state.", "The crystal comes out as a metal with its U, which suits insulators: a U favours moments, and an order of charges or orbitals that would open a gap can be missed."]}, "run_times": {"this_property": ["r²SCAN+U single point with independent-particle optics (20 atoms, 8×8×8 k-mesh, 206 bands, k·p interpolation between the k-points, spin-polarised): 59 s on 16 vCPUs (AMD EPYC)."]}}